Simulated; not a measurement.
{"formula": "Al5C3N", "space_group": "P6_3mc", "property": "point defect", "of": {"defect": "Si on N's site"}, "method": {"name": "HSE06 supercell at one k-point, with the atoms held where r²SCAN left them after a search in PBEsol, and corrected for its size", "program": "VASP 6.6.1, with our DFT code for the band gap and the permittivities, and pydefect 0.10.1 for the correction", "known_error": "Only two deep acceptors' levels were checked, which were 0.06 and 0.13 eV deeper than measured; it binds localised holes less deeply than our study in r²SCAN, by up to 2 eV in the widest gaps."}, "notes": ["Charges from +1 to −1 were calculated, in a supercell of 126 atoms whose images lie 8.7 Å apart. There, at one mean-value k-point, away from Γ, VASP relaxed six defect structures with PBEsol, and then, with r²SCAN, the best at each charge that the defect held. A relaxation stops, often at its first step in the second functional, once it is predicted to gain under 4 meV more in the first or 8 meV in the second, and that gain is counted. One that runs out of steps may have up to 50 meV left. The size correction (after Kumagai and Oba) uses a static permittivity of 13.8 to 14.4 by axis.", "Only the nearest neighbours are listed, so longer bonds may be left out.", "The remaining notes are on the crystal's structure and ground state.", "A real form can lie above another if it is made at high pressure or temperature. DFT can also misrank two forms, as r²SCAN puts rutile above anatase, and hcp Co above bcc.", "The gap in r²SCAN is typically 20 to 30% too narrow, by our tests."], "caution": "The crystal's structure or ground state is in some doubt; see the notes after the results.", "values": {"host_band_gap_eV": 1.63, "stable_charges": [0, -1], "further_charges_may_be_stable": true, "transition_levels": [{"charges": "0/-1", "above_valence_band_eV": 0.33, "below_conduction_band_eV": 1.3}]}, "structure": {"cell": {"a": 3.289, "c": 21.682}, "sites": [["Al", "2a", 0, 0, 0], ["Al", "2a", 0, 0, 0.1883], ["Al", "2b", "1/3", "2/3", 0.0846], ["Al", "2b", "1/3", "2/3", 0.3028], ["Al", "2b", "1/3", "2/3", 0.8946], ["C", "2a", 0, 0, 0.0985], ["C", "2a", 0, 0, 0.3455], ["C", "2b", "1/3", "2/3", 0.9817], ["N", "2b", "1/3", "2/3", 0.218]], "relaxed_in": "r²SCAN", "starting_structure": "a measured one from the Crystallography Open Database"}, "ground_state": {"method": "r²SCAN", "program": "our DFT code", "energy_above_hull_meV_per_atom": 55, "magnetic_order": "none"}, "notes_on_the_results": {"notes": ["VASP then ran HSE06 on three of the defect's structures and on the perfect cell, with the atoms held. Those are the states that were stable in r²SCAN or might become so, and the hybrid hasn't tested any other charge. The valence-band top is the perfect cell's highest level, moved by r²SCAN's step from its k-point to the true top, and the gap of 1.6 eV is HSE06's by our DFT code.", "As the Fermi level rises through the gap, the defect's charge goes from 0 to −1. (0/−1) lies 0.33 eV above the valence-band top and 1.30 eV below the conduction-band bottom. No positive state was found to be stable in the gap (but no starting structure put a second hole into the first one's distortion).", "Counting from the valence-band top, the study from r²SCAN's energies, in the same gap, has (0/−1) at 0.28 eV. That study's energy at a charge of 0 isn't plain r²SCAN's, whose self-interaction tends to spread a carrier. The trapped hole's energy is taken from its orbital, as calculated in the same structure without that carrier.", "At a charge of −1, it has 5 Al at 2.18 to 2.57 Å, where N had 4 Al at 1.84 to 2.01 Å. At a charge of 0, with one unpaired electron and 55% of the atoms' spin on one Si and one C, it has 5 Al at 2.22 to 2.66 Å, where N had 4 Al at 1.84 to 2.01 Å.", "The remaining notes are on the crystal's structure and ground state.", "Another structure of this formula, one from the Materials Project in space group P6_3/mmc, lies 9 meV per atom below the crystal."]}, "run_times": {"this_property": ["Our DFT code, r²SCAN single point (18 atoms, 98 k-points): 10 s on 4 vCPUs (AMD EPYC).", "Our DFT code, HSE06 single point (18 atoms, 128 k-points): 36 s on 16 vCPUs (AMD EPYC).", "Our DFT code, r²SCAN single point with band energies (18 atoms, 162 k-points, bands at 4 k-points): 32 s on 4 vCPUs (Intel Xeon).", "Our DFT code, r²SCAN DFPT Γ-point phonons, permittivity and Born charges with their ground state (18 atoms, 128 k-points, further k-points of its own for the field's response): 39 s on 16 vCPUs (AMD EPYC).", "pydefect, finite-size charge corrections, 12 runs: 2 to 6 s each on 4 vCPUs (AMD EPYC), summing to 41 s.", "Its runs, timed or not, include those on the perfect crystal, and the semilocal search for the defect's structures."]}}